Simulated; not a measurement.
{"formula": "Ca3PbO", "space_group": "Pm-3m", "property": "surface energy and band edges", "of": {"face": "(1 1 0)", "termination": "half a plane of Ca, with CaPbO at 1.71 Å beneath it as cut"}, "method": {"name": "r²SCAN on a slab, with HSE06 for the band edges that are marked so", "program": "dft", "known_error": "In our tests on ten faces, ionisation energies were on average 0.4 eV off in HSE06 and 0.8 in r²SCAN, and up to 1.1 and 1.7 too low (MgO), and seven faces' affinities 0.3 and 0.4 eV off on average, and up to 0.9 and 1.2; the surface energy is untested."}, "notes": ["The band edges are the crystal's own, and leave out the face's states in the gap.", "The cut leaves half of one plane on each side, and a face that ends in a whole plane can have very different values.", "The cut breaks 18.1 Ca–Pb (3.42 Å) and 6.0 Ca–O (2.42 Å) bonds per nm², for the two new faces together.", "The slab is bare and stoichiometric. A learned potential (PET-OMat) chose its cut and starting positions, from which r²SCAN relaxed it, with its middle held. A reconstruction may have been missed.", "The remaining notes are on the crystal's structure and ground state.", "Without spin–orbit coupling, the gap in r²SCAN of a compound of Pb, Bi or Po can be far wider than the real one, as it is in PbTe and Bi₂Te₃.", "With spin–orbit coupling a gap in r²SCAN is usually too narrow, so it needn't be nearer the real one than the gap without."], "caution": "Some of these results are doubtful; see the notes after them.", "values": {"surface_energy_J_per_m2": 0.91, "ionisation_energy_eV": 1.8, "electron_affinity_eV": 1.61, "ionisation_energy_hse06_eV": 1.87, "electron_affinity_hse06_eV": 1.46, "gap_at_face_eV": 0.04, "empty_surface_states_below_conduction_bottom_eV": 0.15, "tensile_surface_stress_averaged_over_directions_N_per_m": 0.2, "outer_atoms_move_out_from_slab_middle_A": {"Ca": -0.38}}, "structure": {"cell": {"a": 4.837}, "sites": [["Ca", "3c", 0, 0.5, 0.5], ["Pb", "1a", 0, 0, 0], ["O", "1b", 0.5, 0.5, 0.5]], "relaxed_in": "r²SCAN", "starting_structure": "a measured one from the Crystallography Open Database", "slab": {"atoms": 35, "thickness_A": 23.9, "surface_cell": {"a": 4.84, "b": 6.84, "gamma": 90.0}}}, "ground_state": {"method": "r²SCAN", "program": "dft", "energy_above_hull_meV_per_atom": 0, "magnetic_order": "none"}, "notes_on_the_results": {"notes": ["Those differ slightly, which adds to the error of any difference between the runs, and can by itself fail a check.", "The values leave out spin–orbit coupling, which takes the crystal's gap from 0.19 to 0.00 eV, and can move both band edges. If it inverts the bands, the real face may have states that cross the gap."]}, "run_times": {"this_property": ["The learned potential PET-OMat, first guess at the structure, which DFT may not use (5 atoms): 8 s on 4 vCPUs (AMD EPYC).", "The learned potential PET-OMat, screening and relaxations of candidate slabs, 3 runs (at most 128 atoms): from 34 s (1 face) to 1.9 min (7 faces) on 16 vCPUs (AMD EPYC), summing to 3.1 min.", "r²SCAN single point, 8 runs: from 8 s (5 atoms, 252 k-points) to 67 s (25 atoms, 36 k-points, cell with vacuum) on 4 vCPUs (Intel Xeon), summing to 4.0 min.", "r²SCAN single point, 9 runs: from 14 s (10 atoms, 1,008 k-points) to 56 s (80 atoms, 15 k-points, cell with vacuum) on 16 vCPUs, summing to 4.0 min.", "r²SCAN relaxation in a fixed cell, 7 runs (cell with vacuum): from 36 s (30 atoms, 15 k-points, 5 steps) to 97 s (50 atoms, 32 k-points, 6 steps) on 16 vCPUs, summing to 6.2 min.", "r²SCAN single point, 2 runs (72 k-points, cell with vacuum): 72 s (30 atoms) and 7.2 min (50 atoms) on 16 vCPUs.", "r²SCAN single point (30 atoms, 15 k-points, cell with vacuum): 3.5 min on 4 vCPUs (Intel Xeon).", "HSE06 single point (5 atoms, 128 k-points): 9 s on 16 vCPUs (AMD EPYC).", "HSE06 single point with band energies (5 atoms, 128 k-points, bands at 2 k-points): 13 s on 16 vCPUs (AMD EPYC).", "r²SCAN single point with band energies, 2 runs (5 atoms, bands at 1 k-point): 6 s (128 k-points) and 7 s (256 k-points) on 4 vCPUs (Intel Xeon).", "r²SCAN single point with band energies, 2 runs (cell with vacuum): 45 s (35 atoms, 30 k-points, bands at 22 k-points) and 2.2 min (80 atoms, 15 k-points, bands at 14 k-points) on 16 vCPUs (AMD EPYC).", "HSE06 single point (30 atoms, 15 k-points, cell with vacuum): 17 min on 16 vCPUs (AMD EPYC).", "HSE06 single point, 2 runs (cell with vacuum): 42 s (25 atoms, 12 k-points) and 3.4 min (60 atoms, 6 k-points) on 16 vCPUs (AMD EPYC).", "Together these used 13 vCPU-hours.", "These runs were for 5 cuts of its faces together."]}}